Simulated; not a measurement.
{"formula": "Ba3Ag2Ge4", "space_group": "C2/m", "property": "electric field gradients and quadrupole couplings", "method": {"name": "r²SCAN", "program": "dft", "known_error": "In our tests on 74 crystals, none a known magnet or with a U, 83 quadrupole couplings lay typically 10% from the measured ones, but small ones can be far off, and in four salts with nearly degenerate d orbitals Fe's Mössbauer splittings were mostly 1.6 to 3 times too large."}, "notes": ["The gradients are for atoms at rest. Vzz is the tensor's principal value of largest size. A coupling is the size of eQVzz/h, for the isotope's tabulated quadrupole moment Q (Stone, IAEA, INDC(NDS)-0833, 2021). A site's number counts its element's sites in the structure's order.", "The gradients are those of the magnetic state, whose order, uneven filling of the orbitals or slight distortion can give a site a gradient or an asymmetry that the structure's symmetry forbids. Where it makes a site's atoms differ, the largest is given. An NQR line leaves out the hyperfine field of that order, which would split it."], "caution": "Some of these results are doubtful; see the notes after them.", "values": {"sites": {"Ba1": {"Vzz_1e21_V_per_m2": -2.06, "asymmetry": 0.69, "Vzz_axis": "at 40° to its shortest bond (to Ge)", "isotope": "137Ba", "quadrupole_coupling_size_MHz": 11.7, "highest_NQR_line_MHz": 6.31}, "Ba2": {"Vzz_1e21_V_per_m2": -4.16, "asymmetry": 0.55, "Vzz_axis": "at 47° to its shortest bond (to Ge)", "isotope": "137Ba", "quadrupole_coupling_size_MHz": 23.7, "highest_NQR_line_MHz": 12.4}, "Ag": {"Vzz_1e21_V_per_m2": 13.1, "asymmetry": 0.19}, "Ge1": {"Vzz_1e21_V_per_m2": 2.03, "asymmetry": 0.41, "isotope": "73Ge", "quadrupole_coupling_size_MHz": 9.63, "highest_NQR_line_MHz": 1.58}, "Ge2": {"Vzz_1e21_V_per_m2": 8.75, "asymmetry": 0.82, "isotope": "73Ge", "quadrupole_coupling_size_MHz": 41.4, "highest_NQR_line_MHz": 6.52}}}, "structure": {"cell": {"a": 12.589, "b": 4.453, "c": 9.232, "beta": 96.32}, "sites": [["Ba", "2a", 0, 0, 0], ["Ba", "4i", 0.3326, 0, 0.3317], ["Ag", "4i", 0.3913, 0, 0.7196], ["Ge", "4i", 0.0517, 0, 0.3947], ["Ge", "4i", 0.2801, 0, 0.9433]], "relaxed_in": "r²SCAN", "starting_structure": "a calculated one from the Alexandria database"}, "ground_state": {"method": "r²SCAN", "program": "dft", "energy_above_hull_meV_per_atom": 35, "magnetic_order": "ferromagnetic", "kind_of_order_is_decided_in_this_method": false}, "notes_on_the_results": {"notes": ["At Ag, Ge1 and Ge2, a coarser mesh of k-points may change the gradient by up to a quarter, or by 0.04 × 10²¹ V/m² where it is small.", "Where the asymmetry is near 1, Vzz's sign and axis say little.", "The remaining notes are on the crystal's structure and ground state.", "The magnetic order is undecided, since a rougher run with opposed spins, which are slight within the atomic spheres, ended near or below parallel spins and wasn't followed up. DFT often gives a metal weak moments that the real one lacks, so this one's may not be real."]}, "run_times": {"this_property": ["r²SCAN single point with electric field gradients, 2 runs (9 atoms, spin-polarised): 98 s (750 k-points) and 3.5 min (1,620 k-points) on 16 vCPUs (AMD EPYC)."]}}